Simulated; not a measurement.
{"formula": "HgZnSe2", "space_group": "Pmn2_1", "property": "infrared spectrum", "method": {"name": "r²SCAN+rVV10, from the harmonic vibrations at Γ and the Born charges, with the response to a field in r²SCAN", "program": "dft", "known_error": "In our tests of r²SCAN on 200 measured infrared and Raman lines of 41 crystals, half of the frequencies were within 1.6% and nine in ten within 7%, soft ones worst, but no intensity was compared with a measurement."}, "notes": ["By symmetry, the optical modes are 4A2, seen in Raman spectra alone; and 7A1 + 3B1 + 7B2, seen in both Raman and infrared spectra.", "Only a few kinds of bond are examined in naming a mode's motion, so it may also stretch others.", "The lines are at their harmonic, transverse frequencies. Stability away from Γ wasn't calculated. Intensities are areas, averaged over directions and for a mole of the formula as it's written. A relative one has the largest as 100, and is null where symmetry forbids the line. Brackets give the direction of the field that is absorbed. Only the main shares of the kinetic energy are given.", "The values leave out spin–orbit coupling."], "caution": "Some of these results are doubtful; see the notes after them.", "values": {"infrared_active_lines": 17, "strongest_line_cm-1": 150, "its_intensity_km_per_mol": 127, "total_intensity_km_per_mol": 739, "highest_polar_longitudinal_frequency_cm-1": 229, "lines": [{"frequency_cm-1": 10, "symmetry": "A2", "relative_intensity": null, "raman_active": true, "kinetic_energy": "Hg 84%, Se 16%"}, {"frequency_cm-1": 27, "symmetry": "B1 (∥ a)", "relative_intensity": 4, "raman_active": true, "kinetic_energy": "Se 37%, Hg 33%, Zn 31%"}, {"frequency_cm-1": 29, "symmetry": "A1 (∥ c)", "relative_intensity": 0, "raman_active": true, "kinetic_energy": "Hg 63%, Se 26%"}, {"frequency_cm-1": 43, "symmetry": "B2 (∥ b)", "relative_intensity": 1, "raman_active": true, "kinetic_energy": "Hg 72%, Se 16%"}, {"frequency_cm-1": 50, "symmetry": "A1 (∥ c)", "relative_intensity": 6, "raman_active": true, "kinetic_energy": "Hg 34%, Zn 33%, Se 32%"}, {"frequency_cm-1": 55, "symmetry": "A2", "relative_intensity": null, "raman_active": true, "kinetic_energy": "Zn 57%, Se 43%"}, {"frequency_cm-1": 112, "symmetry": "B2 (∥ b)", "relative_intensity": 15, "raman_active": true, "kinetic_energy": "Hg 59%, Zn 21%, Se 20%"}, {"frequency_cm-1": 122, "symmetry": "A1 (∥ c)", "relative_intensity": 3, "raman_active": true, "kinetic_energy": "Se 37%, Zn 36%, Hg 27%"}, {"frequency_cm-1": 143, "symmetry": "B1 (∥ a)", "relative_intensity": 98, "raman_active": true, "kinetic_energy": "Se 78%, Hg 20%"}, {"frequency_cm-1": 150, "symmetry": "A1 (∥ c)", "relative_intensity": 100, "raman_active": true, "kinetic_energy": "Se 75%, Hg 18%"}, {"frequency_cm-1": 152, "symmetry": "B2 (∥ b)", "relative_intensity": 27, "raman_active": true, "kinetic_energy": "Zn 46%, Se 41%"}, {"frequency_cm-1": 156, "symmetry": "A2", "relative_intensity": null, "raman_active": true, "kinetic_energy": "Se 80%, Hg 16%"}, {"frequency_cm-1": 164, "symmetry": "A1 (∥ c)", "relative_intensity": 14, "raman_active": true, "kinetic_energy": "Se 83%"}, {"frequency_cm-1": 175, "symmetry": "B2 (∥ b)", "relative_intensity": 34, "raman_active": true, "kinetic_energy": "Se 86%"}, {"frequency_cm-1": 181, "symmetry": "B2 (∥ b)", "relative_intensity": 72, "raman_active": true, "kinetic_energy": "Se 53%, Zn 47%", "motion": "stretches Zn–Se"}, {"frequency_cm-1": 193, "symmetry": "A2", "relative_intensity": null, "raman_active": true, "kinetic_energy": "Se 61%, Zn 38%", "motion": "stretches Zn–Se"}, {"frequency_cm-1": 195, "symmetry": "B1 (∥ a)", "relative_intensity": 82, "raman_active": true, "kinetic_energy": "Zn 52%, Se 48%", "motion": "stretches Zn–Se"}, {"frequency_cm-1": 197, "symmetry": "B2 (∥ b)", "relative_intensity": 12, "raman_active": true, "kinetic_energy": "Se 84%", "motion": "stretches Zn–Se"}, {"frequency_cm-1": 200, "symmetry": "A1 (∥ c)", "relative_intensity": 48, "raman_active": true, "kinetic_energy": "Se 53%, Zn 47%", "motion": "stretches Zn–Se"}, {"frequency_cm-1": 216, "symmetry": "B2 (∥ b)", "relative_intensity": 35, "raman_active": true, "kinetic_energy": "Se 64%, Zn 36%", "motion": "stretches Zn–Se"}, {"frequency_cm-1": 217, "symmetry": "A1 (∥ c)", "relative_intensity": 28, "raman_active": true, "kinetic_energy": "Se 57%, Zn 43%", "motion": "stretches Zn–Se"}]}, "structure": {"cell": {"a": 4.126, "b": 7.275, "c": 6.785}, "sites": [["Hg", "2a", 0, 0.0999, 0], ["Zn", "2a", 0, 0.4208, 0.4967], ["Se", "2a", 0, 0.1036, 0.6089], ["Se", "2a", 0, 0.4406, 0.134]], "relaxed_in": "r²SCAN+rVV10", "starting_structure": "a calculated one from the Alexandria database"}, "ground_state": {"method": "r²SCAN+rVV10", "program": "dft", "energy_above_hull_meV_per_atom": 33, "magnetic_order": "none"}, "notes_on_the_results": {"notes": ["The second strongest line, at 143 cm⁻¹, is 98% as strong as the strongest, so a small error could make them change places.", "The Born charges, as means over directions and each element's atoms, are 2.70 for Hg, 2.11 for Zn and −2.41 for Se.", "The lowest vibration at Γ, at 10 cm⁻¹, is too near zero to tell whether the crystal would distort.", "The remaining notes are on the crystal's structure and ground state.", "Another structure of this formula, one from Alexandria in space group I-42d, lies 17 meV per atom below the crystal.", "In r²SCAN+rVV10, a gap as narrow as this crystal's is often half the real one, or less."]}, "run_times": {"this_property": ["r²SCAN+rVV10 finite-difference Γ-point phonons with their ground state (8 atoms, 180 k-points): 72 s on 16 vCPUs (AMD EPYC).", "r²SCAN DFPT permittivity and Born charges with their ground state (8 atoms, 180 k-points, further k-points of its own for the field's response): 52 s on 16 vCPUs (AMD EPYC).", "Together these used 33 vCPU-minutes."]}}